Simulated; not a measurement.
{"material": "amorphous P₀.₇Al₀.₃O₁.₈₉N₀.₂₁ on GaN", "family": "amorphous insulators on GaN and silicon carbide", "design": {"channel": "GaN", "host": "P", "guest": "Al", "share": 0.3, "nitrogen": 0.1}, "what": "one periodic stack of amorphous P₀.₇Al₀.₃O₁.₈₉N₀.₂₁ and GaN(0001), with two interfaces", "formula": "Al12Ga120H18N129O81P27", "method": "Quenched from the melt with the learned potential PET-MAD, and partly relaxed in r²SCAN with the channel's inner planes held. The barriers use this stack's line-up, HSE06 edges for the channel, and dielectric-dependent PBE0 edges for the vibrating glass. The channel is two mirrored halves, whose backs are capped with hydrogen and face each other across a gap.", "check_against_measurements": {"summary": "Barriers for holes were compared with 18 photoemission values from three groups, mostly of simple oxides on GaN. A change of insulator within one group's values was 0.63 eV off, against 1.03 eV for predicting no change, but among the metal oxides alone it was hardly better than predicting no change. Barriers for electrons failed the same check (1.6 eV off, no better than no change), and oxynitrides, the interface's own dipole and the other properties are unchecked.", "properties": {"barrier for holes": {"bar": "missed, with an error in a change of 0.63 eV, where 0.5 was allowed and predicting no change gives 1.03", "least_change_taken_as_resolved": "0.65 eV"}}, "failed": {"barrier for electrons": "an error in a change of 1.63 eV, against a bar of 0.50 and 1.60 for predicting no change"}}, "known_limit": "Against 12 measured cases on GaN and SiC, ten of this method's conduction edges were within about 0.8 eV, as often high as low. MgO's was about 3 eV too low, and that of an oxide of Al and Ti 1.5 eV too high. So a change in the barrier for electrons between insulators was no better than predicting none.", "caveats": ["By our own rule, a cell is partly crystallised if its cations' strongest Bragg peak is over half a perfect crystal's. Glassy ones have 0.15 to 0.4 of it, and some lie between.", "The hybrid's gaps of these glasses can miss those of real films by about 2 eV either way. Silica's is 9.9 eV against a measured 8.9 (Afanas'ev and Stesmans, 2000), and MgO's barriers on GaN are 2.3 eV for holes and 0.1 for electrons, against a measured 1.2 and 2.8 (Supardan and colleagues, 2019)."], "quench_ps": 13.8, "partly_crystallised": false, "strongest_bragg_peak_of_the_cations": 0.251, "barriers_ev": {"electrons": 4.803, "holes": 0.811}, "r2scan_gap_at_one_k_point_ev": 0.186, "largest_force_left_ev_angstrom": 0.8, "structure_from_learned_potential": {"lattice_angstrom": [[9.567, 5.524, 0.0], [-9.567, 5.524, 0.0], [0.0, 0.0, 50.025]], "sites_fractional": [["Ga", 0.0026, 0.5041, 0.5607], ["Ga", 0.1674, 0.8355, 0.5587], ["Ga", 0.0033, 0.014, 0.5627], ["Ga", 0.168, 0.3357, 0.5588], ["Ga", 0.3326, 0.6663, 0.5606], ["Ga", 0.3345, 0.1652, 0.56], ["Ga", 0.5013, 0.4981, 0.5616], ["Ga", 0.6578, 0.848, 0.5609], ["Ga", 0.513, 0.9949, 0.56], ["Ga", 0.6654, 0.3305, 0.558], ["Ga", 0.8315, 0.6729, 0.5588], ["Ga", 0.8349, 0.1742, 0.5613], ["N", 0.1677, 0.6682, 0.5474], ["N", 0.3415, 0.0003, 0.5493], ["N", 0.1702, 0.1684, 0.5475], ["N", 0.3373, 0.5016, 0.5487], ["N", 0.4893, 0.8243, 0.5447], ["N", 0.4984, 0.3335, 0.5473], ["N", 0.6614, 0.6739, 0.5495], ["N", 0.8352, 0.0043, 0.5488], ["N", 0.6673, 0.1676, 0.5465], ["N", 0.8335, 0.5032, 0.5485], ["N", 1.0, 0.8429, 0.5488], ["N", 0.0026, 0.3394, 0.5476], ["Ga", 0.1675, 0.6665, 0.5086], ["Ga", 0.3356, 0.0002, 0.5092], ["Ga", 0.1667, 0.1662, 0.5086], ["Ga", 0.3345, 0.5009, 0.5091], ["Ga", 0.4987, 0.832, 0.5074], ["Ga", 0.4992, 0.3334, 0.5084], ["Ga", 0.6646, 0.6679, 0.5094], ["Ga", 0.8339, 0.0005, 0.5095], ["Ga", 0.6668, 0.1661, 0.5082], ["Ga", 0.834, 0.5003, 0.5087], ["Ga", 0.9999, 0.8357, 0.509], ["Ga", 0.9997, 0.3338, 0.5088], ["N", 0.0, 0.5, 0.4962], ["N", 0.1667, 0.8333, 0.4962], ["N", 0.0, 0.0, 0.4962], ["N", 0.1667, 0.3333, 0.4962], ["N", 0.3333, 0.6667, 0.4962], ["N", 0.3333, 0.1667, 0.4962], ["N", 0.5, 0.5, 0.4962], ["N", 0.6667, 0.8333, 0.4962], ["N", 0.5, 0.0, 0.4962], ["N", 0.6667, 0.3333, 0.4962], ["N", 0.8333, 0.6667, 0.4962], ["N", 0.8333, 0.1667, 0.4962], ["Ga", 0.0, 0.5, 0.457], ["Ga", 0.1667, 0.8333, 0.457], ["Ga", 0.0, 0.0, 0.457], ["Ga", 0.1667, 0.3333, 0.457], ["Ga", 0.3333, 0.6667, 0.457], ["Ga", 0.3333, 0.1667, 0.457], ["Ga", 0.5, 0.5, 0.457], ["Ga", 0.6667, 0.8333, 0.457], ["Ga", 0.5, 0.0, 0.457], ["Ga", 0.6667, 0.3333, 0.457], ["Ga", 0.8333, 0.6667, 0.457], ["Ga", 0.8333, 0.1667, 0.457], ["N", 0.1667, 0.6667, 0.4442], ["N", 0.3333, 1.0, 0.4442], ["N", 0.1667, 0.1667, 0.4442], ["N", 0.3333, 0.5, 0.4442], ["N", 0.5, 0.8333, 0.4442], ["N", 0.5, 0.3333, 0.4442], ["N", 0.6667, 0.6667, 0.4442], ["N", 0.8333, 1.0, 0.4442], ["N", 0.6667, 0.1667, 0.4442], ["N", 0.8333, 0.5, 0.4442], ["N", 0.0, 0.8333, 0.4442], ["N", 1.0, 0.3333, 0.4442], ["Ga", 0.1667, 0.6667, 0.4051], ["Ga", 0.3333, 1.0, 0.4051], ["Ga", 0.1667, 0.1667, 0.4051], ["Ga", 0.3333, 0.5, 0.4051], ["Ga", 0.5, 0.8333, 0.4051], ["Ga", 0.5, 0.3333, 0.4051], ["Ga", 0.6667, 0.6667, 0.4051], ["Ga", 0.8333, 1.0, 0.4051], ["Ga", 0.6667, 0.1667, 0.4051], ["Ga", 0.8333, 0.5, 0.4051], ["Ga", 0.0, 0.8333, 0.4051], ["Ga", 1.0, 0.3333, 0.4051], ["N", 0.0, 0.5, 0.3923], ["N", 0.1667, 0.8333, 0.3923], ["N", 0.0, 0.0, 0.3923], ["N", 0.1667, 0.3333, 0.3923], ["N", 0.3333, 0.6667, 0.3923], ["N", 0.3333, 0.1667, 0.3923], ["N", 0.5, 0.5, 0.3923], ["N", 0.6667, 0.8333, 0.3923], ["N", 0.5, 0.0, 0.3923], ["N", 0.6667, 0.3333, 0.3923], ["N", 0.8333, 0.6667, 0.3923], ["N", 0.8333, 0.1667, 0.3923], ["Ga", 0.0, 0.5, 0.3532], ["Ga", 0.1667, 0.8333, 0.3532], ["Ga", 0.0, 0.0, 0.3532], ["Ga", 0.1667, 0.3333, 0.3532], ["Ga", 0.3333, 0.6667, 0.3532], ["Ga", 0.3333, 0.1667, 0.3532], ["Ga", 0.5, 0.5, 0.3532], ["Ga", 0.6667, 0.8333, 0.3532], ["Ga", 0.5, 0.0, 0.3532], ["Ga", 0.6667, 0.3333, 0.3532], ["Ga", 0.8333, 0.6667, 0.3532], ["Ga", 0.8333, 0.1667, 0.3532], ["N", 0.1667, 0.6667, 0.3404], ["N", 0.3333, 1.0, 0.3404], ["N", 0.1667, 0.1667, 0.3404], ["N", 0.3333, 0.5, 0.3404], ["N", 0.5, 0.8333, 0.3404], ["N", 0.5, 0.3333, 0.3404], ["N", 0.6667, 0.6667, 0.3404], ["N", 0.8333, 1.0, 0.3404], ["N", 0.6667, 0.1667, 0.3404], ["N", 0.8333, 0.5, 0.3404], ["N", 0.0, 0.8333, 0.3404], ["N", 1.0, 0.3333, 0.3404], ["H", 0.3333, 1.0, 0.32], ["H", 0.1667, 0.1667, 0.32], ["H", 0.3333, 0.5, 0.32], ["H", 0.5, 0.8333, 0.32], ["H", 0.6667, 0.6667, 0.32], ["H", 0.6667, 0.1667, 0.32], ["H", 0.8333, 0.5, 0.32], ["H", 0.0, 0.8333, 0.32], ["H", 1.0, 0.3333, 0.32], ["Ga", 0.0061, 0.5001, 0.9997], ["Ga", 0.1738, 0.8436, 0.9999], ["Ga", 0.0074, 0.0037, 0.003], ["Ga", 0.1684, 0.335, 0.0011], ["Ga", 0.3341, 0.6638, 0.9996], ["Ga", 0.3394, 0.1701, 0.0034], ["Ga", 0.4991, 0.5066, 0.9979], ["Ga", 0.6735, 0.8325, 0.0023], ["Ga", 0.5011, 0.9991, 0.9985], ["Ga", 0.6696, 0.333, 0.006], ["Ga", 0.8331, 0.664, 0.0012], ["Ga", 0.8373, 0.1648, 0.9987], ["N", 0.1694, 0.6733, 0.0119], ["N", 0.339, 0.003, 0.0142], ["N", 0.1712, 0.1713, 0.0146], ["N", 0.3338, 0.5, 0.0139], ["N", 0.5039, 0.8311, 0.0116], ["N", 0.5062, 0.3419, 0.0122], ["N", 0.6684, 0.6656, 0.0134], ["N", 0.8371, 0.9988, 0.0136], ["N", 0.6702, 0.1658, 0.0123], ["N", 0.839, 0.4994, 0.0127], ["N", 0.0008, 0.8318, 0.0127], ["N", 0.9987, 0.3314, 0.0132], ["Ga", 0.1674, 0.6679, 0.0514], ["Ga", 0.334, 0.9995, 0.0525], ["Ga", 0.1671, 0.1682, 0.053], ["Ga", 0.3334, 0.5001, 0.0521], ["Ga", 0.4997, 0.8326, 0.0515], ["Ga", 0.4999, 0.3354, 0.0524], ["Ga", 0.6661, 0.6661, 0.0522], ["Ga", 0.8337, 0.0001, 0.0526], ["Ga", 0.6671, 0.1645, 0.0521], ["Ga", 0.8359, 0.5011, 0.0526], ["Ga", 0.0006, 0.833, 0.0521], ["Ga", 0.9997, 0.3328, 0.0518], ["N", 0.0, 0.5, 0.0647], ["N", 0.1667, 0.8333, 0.0647], ["N", 0.0, 0.0, 0.0647], ["N", 0.1667, 0.3333, 0.0647], ["N", 0.3333, 0.6667, 0.0647], ["N", 0.3333, 0.1667, 0.0647], ["N", 0.5, 0.5, 0.0647], ["N", 0.6667, 0.8333, 0.0647], ["N", 0.5, 0.0, 0.0647], ["N", 0.6667, 0.3333, 0.0647], ["N", 0.8333, 0.6667, 0.0647], ["N", 0.8333, 0.1667, 0.0647], ["Ga", 0.0, 0.5, 0.1038], ["Ga", 0.1667, 0.8333, 0.1038], ["Ga", 0.0, 0.0, 0.1038], ["Ga", 0.1667, 0.3333, 0.1038], ["Ga", 0.3333, 0.6667, 0.1038], ["Ga", 0.3333, 0.1667, 0.1038], ["Ga", 0.5, 0.5, 0.1038], ["Ga", 0.6667, 0.8333, 0.1038], ["Ga", 0.5, 0.0, 0.1038], ["Ga", 0.6667, 0.3333, 0.1038], ["Ga", 0.8333, 0.6667, 0.1038], ["Ga", 0.8333, 0.1667, 0.1038], ["N", 0.1667, 0.6667, 0.1166], ["N", 0.3333, 1.0, 0.1166], ["N", 0.1667, 0.1667, 0.1166], ["N", 0.3333, 0.5, 0.1166], ["N", 0.5, 0.8333, 0.1166], ["N", 0.5, 0.3333, 0.1166], ["N", 0.6667, 0.6667, 0.1166], ["N", 0.8333, 1.0, 0.1166], ["N", 0.6667, 0.1667, 0.1166], ["N", 0.8333, 0.5, 0.1166], ["N", 0.0, 0.8333, 0.1166], ["N", 1.0, 0.3333, 0.1166], ["Ga", 0.1667, 0.6667, 0.1558], ["Ga", 0.3333, 1.0, 0.1558], ["Ga", 0.1667, 0.1667, 0.1558], ["Ga", 0.3333, 0.5, 0.1558], ["Ga", 0.5, 0.8333, 0.1558], ["Ga", 0.5, 0.3333, 0.1558], ["Ga", 0.6667, 0.6667, 0.1558], ["Ga", 0.8333, 1.0, 0.1558], ["Ga", 0.6667, 0.1667, 0.1558], ["Ga", 0.8333, 0.5, 0.1558], ["Ga", 0.0, 0.8333, 0.1558], ["Ga", 1.0, 0.3333, 0.1558], ["N", 0.0, 0.5, 0.1685], ["N", 0.1667, 0.8333, 0.1685], ["N", 0.0, 0.0, 0.1685], ["N", 0.1667, 0.3333, 0.1685], ["N", 0.3333, 0.6667, 0.1685], ["N", 0.3333, 0.1667, 0.1685], ["N", 0.5, 0.5, 0.1685], ["N", 0.6667, 0.8333, 0.1685], ["N", 0.5, 0.0, 0.1685], ["N", 0.6667, 0.3333, 0.1685], ["N", 0.8333, 0.6667, 0.1685], ["N", 0.8333, 0.1667, 0.1685], ["Ga", 0.0, 0.5, 0.2077], ["Ga", 0.1667, 0.8333, 0.2077], ["Ga", 0.0, 0.0, 0.2077], ["Ga", 0.1667, 0.3333, 0.2077], ["Ga", 0.3333, 0.6667, 0.2077], ["Ga", 0.3333, 0.1667, 0.2077], ["Ga", 0.5, 0.5, 0.2077], ["Ga", 0.6667, 0.8333, 0.2077], ["Ga", 0.5, 0.0, 0.2077], ["Ga", 0.6667, 0.3333, 0.2077], ["Ga", 0.8333, 0.6667, 0.2077], ["Ga", 0.8333, 0.1667, 0.2077], ["N", 0.1667, 0.6667, 0.2205], ["N", 0.3333, 1.0, 0.2205], ["N", 0.1667, 0.1667, 0.2205], ["N", 0.3333, 0.5, 0.2205], ["N", 0.5, 0.8333, 0.2205], ["N", 0.5, 0.3333, 0.2205], ["N", 0.6667, 0.6667, 0.2205], ["N", 0.8333, 1.0, 0.2205], ["N", 0.6667, 0.1667, 0.2205], ["N", 0.8333, 0.5, 0.2205], ["N", 0.0, 0.8333, 0.2205], ["N", 1.0, 0.3333, 0.2205], ["H", 0.3333, 1.0, 0.2409], ["H", 0.1667, 0.1667, 0.2409], ["H", 0.3333, 0.5, 0.2409], ["H", 0.5, 0.8333, 0.2409], ["H", 0.6667, 0.6667, 0.2409], ["H", 0.6667, 0.1667, 0.2409], ["H", 0.8333, 0.5, 0.2409], ["H", 0.0, 0.8333, 0.2409], ["H", 1.0, 0.3333, 0.2409], ["P", 0.5695, 0.3675, 0.6127], ["O", 0.0356, 0.5487, 0.5974], ["O", 0.3595, 0.8293, 0.9234], ["O", 0.768, 0.0058, 0.7165], ["O", 0.7415, 0.6975, 0.641], ["N", 0.1975, 0.8722, 0.8924], ["O", 0.7265, 0.1136, 0.7724], ["O", 0.2463, 0.6738, 0.8837], ["O", 0.5608, 0.8235, 0.9447], ["O", 0.1453, 0.2514, 0.836], ["O", 0.1726, 0.4909, 0.923], ["O", 0.698, 0.4691, 0.6307], ["Al", 0.2748, 0.0641, 0.8943], ["O", 0.2917, 0.6267, 0.9636], ["O", 0.6769, 0.1645, 0.8739], ["P", 0.193, 0.0478, 0.9546], ["P", 0.3056, 0.1473, 0.6271], ["Al", 0.2364, 0.5009, 0.8883], ["O", 0.5625, 0.7569, 0.722], ["P", 0.8063, 0.7188, 0.9445], ["O", 0.9496, 0.914, 0.6547], ["O", 0.729, 0.8836, 0.8834], ["O", 0.6414, 0.587, 0.8694], ["O", 0.3836, 0.643, 0.8087], ["O", 0.154, 0.3493, 0.6815], ["Al", 0.5125, 0.6452, 0.9359], ["O", 0.3823, 0.3476, 0.679], ["Al", 0.7312, 0.2805, 0.7698], ["O", 0.9645, 0.0969, 0.8695], ["O", 0.9396, 0.5984, 0.8851], ["O", 0.5361, 0.959, 0.737], ["N", 0.4521, 0.7639, 0.6472], ["P", 0.57, 0.0355, 0.765], ["Al", 0.2023, 0.4822, 0.7084], ["O", 0.4551, 0.1297, 0.899], ["O", 0.3642, 0.6808, 0.7543], ["P", 0.0738, 0.6313, 0.6851], ["N", 0.9598, 0.673, 0.6317], ["O", 0.2907, 0.5224, 0.8531], ["O", 0.4459, 0.6166, 0.9029], ["P", 0.9619, 0.4953, 0.7317], ["O", 0.8203, 0.3888, 0.7434], ["O", 0.03, 0.0839, 0.5992], ["O", 0.0243, 0.5147, 0.6626], ["P", 0.4141, 0.6026, 0.8353], ["O", 0.2053, 0.1194, 0.8702], ["O", 0.1631, 0.3613, 0.9647], ["P", 0.4574, 0.6274, 0.7415], ["O", 0.4824, 0.5074, 0.8291], ["O", 0.0288, 0.428, 0.8777], ["O", 0.4922, 0.548, 0.964], ["P", 0.8162, 0.495, 0.8162], ["O", 0.1967, 0.068, 0.925], ["Al", 0.3594, 0.7438, 0.7855], ["O", 0.5402, 0.5942, 0.7596], ["O", 0.058, 0.0539, 0.9651], ["P", 0.5551, 0.0782, 0.8901], ["O", 0.2542, 0.5239, 0.6367], ["P", 0.3053, 0.8194, 0.8934], ["P", 0.2326, 0.2468, 0.6766], ["Al", 0.0978, 0.4123, 0.6529], ["O", 0.1709, 0.9071, 0.9647], ["O", 0.0299, 0.4922, 0.963], ["O", 0.6841, 0.6717, 0.9254], ["O", 0.7868, 0.6528, 0.5948], ["P", 0.5923, 0.4857, 0.8457], ["O", 0.0151, 0.2552, 0.6342], ["O", 0.0314, 0.6168, 0.7546], ["P", 0.9517, 0.4939, 0.8674], ["O", 0.4779, 0.9241, 0.7852], ["O", 0.7277, 0.5613, 0.8255], ["O", 0.6076, 0.948, 0.5869], ["O", 0.3643, 0.6833, 0.5976], ["P", 0.8029, 0.8618, 0.6452], ["O", 0.9424, 0.8658, 0.8801], ["P", 0.5033, 0.9237, 0.9396], ["O", 0.9412, 0.764, 0.9292], ["P", 0.6178, 0.9147, 0.7161], ["O", 0.2138, 0.7231, 0.6301], ["O", 0.621, 0.2941, 0.5944], ["O", 0.701, 0.8625, 0.6661], ["O", 0.2106, 0.6352, 0.6946], ["O", 0.4459, 0.9231, 0.8779], ["O", 0.2564, 0.0152, 0.6432], ["Al", 0.1144, 0.9438, 0.6687], ["O", 0.812, 0.8425, 0.9619], ["Al", 0.7218, 0.0508, 0.6136], ["O", 0.8353, 0.1189, 0.9644], ["O", 0.1856, 0.3171, 0.8868], ["Al", 0.8944, 0.0222, 0.949], ["N", 0.2187, 0.2226, 0.6362], ["O", 0.1813, 0.3431, 0.5953], ["O", 0.3583, 0.5139, 0.7218], ["P", 0.3322, 0.6759, 0.6277], ["O", 0.7917, 0.6107, 0.9655], ["N", 0.482, 0.9988, 0.963], ["P", 0.5744, 0.9056, 0.6587], ["O", 0.9387, 0.6199, 0.8005], ["O", 0.13, 0.8139, 0.5948], ["Al", 0.5912, 0.7081, 0.88], ["P", 0.8091, 0.6284, 0.6237], ["O", 0.4683, 0.257, 0.6336], ["O", 0.3051, 0.1267, 0.597], ["P", 0.1037, 0.222, 0.615], ["P", 0.1625, 0.4905, 0.9526], ["O", 0.017, 0.4456, 0.7902], ["O", 0.8349, 0.2, 0.5963], ["N", 0.9525, 0.5734, 0.7068], ["N", 0.881, 0.4551, 0.8405], ["O", 0.3209, 0.1722, 0.9669], ["P", 0.052, 0.5899, 0.7848], ["O", 0.5054, 0.4448, 0.5989], ["O", 0.5456, 0.16, 0.7628], ["O", 0.7863, 0.9243, 0.6196], ["O", 0.0563, 0.4298, 0.7297], ["O", 0.6008, 0.0302, 0.917], ["P", 0.138, 0.2099, 0.8637], ["P", 0.8869, 0.9645, 0.8867], ["O", 0.9176, 0.0143, 0.9158], ["O", 0.1089, 0.781, 0.6772], ["O", 0.5527, 0.3411, 0.8507], ["O", 0.5251, 0.7322, 0.8499], ["N", 0.636, 0.0451, 0.6442], ["P", 0.0805, 0.6856, 0.6128], ["Al", 0.0088, 0.7739, 0.8965], ["O", 0.191, 0.715, 0.7929], ["O", 0.732, 0.372, 0.7984], ["O", 0.5363, 0.9114, 0.6896], ["N", 0.1507, 0.0981, 0.6875]]}, "structure_after_r2scan": {"lattice_angstrom": [[9.567, 5.524, 0.0], [-9.567, 5.524, 0.0], [0.0, 0.0, 50.025]], "sites_fractional": [["Ga", 0.0006, 0.5006, 0.5611], ["Ga", 0.1653, 0.832, 0.5593], ["Ga", 0.0015, 0.011, 0.5623], ["Ga", 0.166, 0.3326, 0.5588], ["Ga", 0.3315, 0.6634, 0.5613], ["Ga", 0.3325, 0.161, 0.5606], ["Ga", 0.4987, 0.4941, 0.5621], ["Ga", 0.6566, 0.8451, 0.5613], ["Ga", 0.5113, 0.9917, 0.5606], ["Ga", 0.6635, 0.3276, 0.5588], ["Ga", 0.8297, 0.67, 0.5597], ["Ga", 0.8329, 0.1706, 0.5617], ["N", 0.1664, 0.6652, 0.5477], ["N", 0.3391, 0.9964, 0.5492], ["N", 0.1698, 0.1662, 0.5473], ["N", 0.336, 0.4991, 0.5487], ["N", 0.4879, 0.8215, 0.545], ["N", 0.4965, 0.33, 0.5475], ["N", 0.6597, 0.6705, 0.5497], ["N", 0.8331, 0.0015, 0.5485], ["N", 0.6651, 0.165, 0.5467], ["N", 0.8317, 0.5007, 0.5487], ["N", 0.9978, 0.8394, 0.5488], ["N", 0.0006, 0.3366, 0.5476], ["Ga", 0.1676, 0.6662, 0.509], ["Ga", 0.3354, 0.9997, 0.5095], ["Ga", 0.1669, 0.1662, 0.5088], ["Ga", 0.3346, 0.501, 0.5094], ["Ga", 0.4984, 0.8318, 0.5077], ["Ga", 0.499, 0.333, 0.5088], ["Ga", 0.6644, 0.6677, 0.5099], ["Ga", 0.8335, 0.0002, 0.5096], ["Ga", 0.6665, 0.1659, 0.5086], ["Ga", 0.8338, 0.5, 0.5092], ["Ga", 0.9995, 0.8352, 0.5093], ["Ga", 0.9994, 0.3336, 0.509], ["N", 0.0, 0.5, 0.4962], ["N", 0.1667, 0.8333, 0.4962], ["N", 0.0, 0.0, 0.4962], ["N", 0.1667, 0.3333, 0.4962], ["N", 0.3333, 0.6667, 0.4962], ["N", 0.3333, 0.1667, 0.4962], ["N", 0.5, 0.5, 0.4962], ["N", 0.6667, 0.8333, 0.4962], ["N", 0.5, 0.0, 0.4962], ["N", 0.6667, 0.3333, 0.4962], ["N", 0.8333, 0.6667, 0.4962], ["N", 0.8333, 0.1667, 0.4962], ["Ga", 0.0, 0.5, 0.457], ["Ga", 0.1667, 0.8333, 0.457], ["Ga", 0.0, 0.0, 0.457], ["Ga", 0.1667, 0.3333, 0.457], ["Ga", 0.3333, 0.6667, 0.457], ["Ga", 0.3333, 0.1667, 0.457], ["Ga", 0.5, 0.5, 0.457], ["Ga", 0.6667, 0.8333, 0.457], ["Ga", 0.5, 0.0, 0.457], ["Ga", 0.6667, 0.3333, 0.457], ["Ga", 0.8333, 0.6667, 0.457], ["Ga", 0.8333, 0.1667, 0.457], ["N", 0.1667, 0.6667, 0.4442], ["N", 0.3333, 1.0, 0.4442], ["N", 0.1667, 0.1667, 0.4442], ["N", 0.3333, 0.5, 0.4442], ["N", 0.5, 0.8333, 0.4442], ["N", 0.5, 0.3333, 0.4442], ["N", 0.6667, 0.6667, 0.4442], ["N", 0.8333, 1.0, 0.4442], ["N", 0.6667, 0.1667, 0.4442], ["N", 0.8333, 0.5, 0.4442], ["N", 0.0, 0.8333, 0.4442], ["N", 1.0, 0.3333, 0.4442], ["Ga", 0.1667, 0.6667, 0.4051], ["Ga", 0.3333, 1.0, 0.4051], ["Ga", 0.1667, 0.1667, 0.4051], ["Ga", 0.3333, 0.5, 0.4051], ["Ga", 0.5, 0.8333, 0.4051], ["Ga", 0.5, 0.3333, 0.4051], ["Ga", 0.6667, 0.6667, 0.4051], ["Ga", 0.8333, 1.0, 0.4051], ["Ga", 0.6667, 0.1667, 0.4051], ["Ga", 0.8333, 0.5, 0.4051], ["Ga", 0.0, 0.8333, 0.4051], ["Ga", 1.0, 0.3333, 0.4051], ["N", 0.0, 0.5, 0.3923], ["N", 0.1667, 0.8333, 0.3923], ["N", 0.0, 0.0, 0.3923], ["N", 0.1667, 0.3333, 0.3923], ["N", 0.3333, 0.6667, 0.3923], ["N", 0.3333, 0.1667, 0.3923], ["N", 0.5, 0.5, 0.3923], ["N", 0.6667, 0.8333, 0.3923], ["N", 0.5, 0.0, 0.3923], ["N", 0.6667, 0.3333, 0.3923], ["N", 0.8333, 0.6667, 0.3923], ["N", 0.8333, 0.1667, 0.3923], ["Ga", 0.0, 0.5, 0.3532], ["Ga", 0.1667, 0.8333, 0.3532], ["Ga", 0.0, 0.0, 0.3532], ["Ga", 0.1667, 0.3333, 0.3532], ["Ga", 0.3333, 0.6667, 0.3532], ["Ga", 0.3333, 0.1667, 0.3532], ["Ga", 0.5, 0.5, 0.3532], ["Ga", 0.6667, 0.8333, 0.3532], ["Ga", 0.5, 0.0, 0.3532], ["Ga", 0.6667, 0.3333, 0.3532], ["Ga", 0.8333, 0.6667, 0.3532], ["Ga", 0.8333, 0.1667, 0.3532], ["N", 0.1667, 0.6667, 0.3404], ["N", 0.3333, 1.0, 0.3404], ["N", 0.1667, 0.1667, 0.3404], ["N", 0.3333, 0.5, 0.3404], ["N", 0.5, 0.8333, 0.3404], ["N", 0.5, 0.3333, 0.3404], ["N", 0.6667, 0.6667, 0.3404], ["N", 0.8333, 1.0, 0.3404], ["N", 0.6667, 0.1667, 0.3404], ["N", 0.8333, 0.5, 0.3404], ["N", 0.0, 0.8333, 0.3404], ["N", 1.0, 0.3333, 0.3404], ["H", 0.3333, 1.0, 0.32], ["H", 0.1667, 0.1667, 0.32], ["H", 0.3333, 0.5, 0.32], ["H", 0.5, 0.8333, 0.32], ["H", 0.6667, 0.6667, 0.32], ["H", 0.6667, 0.1667, 0.32], ["H", 0.8333, 0.5, 0.32], ["H", 0.0, 0.8333, 0.32], ["H", 1.0, 0.3333, 0.32], ["Ga", 0.0069, 0.5001, 0.0004], ["Ga", 0.1722, 0.8444, 0.9991], ["Ga", 0.0001, 0.0008, 0.0028], ["Ga", 0.1633, 0.3305, 0.0012], ["Ga", 0.3416, 0.662, 0.9965], ["Ga", 0.3356, 0.1693, 0.0022], ["Ga", 0.5029, 0.5144, 0.0005], ["Ga", 0.6629, 0.8186, 0.9981], ["Ga", 0.498, 0.0006, 0.9976], ["Ga", 0.6689, 0.3328, 0.005], ["Ga", 0.8322, 0.6631, 0.0023], ["Ga", 0.832, 0.1619, 0.999], ["N", 0.1742, 0.6744, 0.0106], ["N", 0.3356, 0.0041, 0.0139], ["N", 0.1669, 0.1679, 0.0144], ["N", 0.329, 0.4962, 0.0137], ["N", 0.5019, 0.8338, 0.0107], ["N", 0.5043, 0.3421, 0.0113], ["N", 0.6723, 0.6666, 0.0154], ["N", 0.8291, 0.9927, 0.0128], ["N", 0.6669, 0.1656, 0.0126], ["N", 0.8388, 0.4985, 0.0128], ["N", 0.0, 0.8316, 0.0126], ["N", 0.9962, 0.3296, 0.0135], ["Ga", 0.1694, 0.6689, 0.0505], ["Ga", 0.3337, 0.9996, 0.0521], ["Ga", 0.1665, 0.1676, 0.0527], ["Ga", 0.3322, 0.5001, 0.052], ["Ga", 0.5001, 0.833, 0.0504], ["Ga", 0.4996, 0.3353, 0.0521], ["Ga", 0.6672, 0.6679, 0.053], ["Ga", 0.8316, 0.9983, 0.0516], ["Ga", 0.6667, 0.1643, 0.0519], ["Ga", 0.8356, 0.5007, 0.0526], ["Ga", 0.0007, 0.8333, 0.052], ["Ga", 0.9992, 0.3323, 0.0519], ["N", 0.0, 0.5, 0.0647], ["N", 0.1667, 0.8333, 0.0647], ["N", 0.0, 0.0, 0.0647], ["N", 0.1667, 0.3333, 0.0647], ["N", 0.3333, 0.6667, 0.0647], ["N", 0.3333, 0.1667, 0.0647], ["N", 0.5, 0.5, 0.0647], ["N", 0.6667, 0.8333, 0.0647], ["N", 0.5, 0.0, 0.0647], ["N", 0.6667, 0.3333, 0.0647], ["N", 0.8333, 0.6667, 0.0647], ["N", 0.8333, 0.1667, 0.0647], ["Ga", 0.0, 0.5, 0.1038], ["Ga", 0.1667, 0.8333, 0.1038], ["Ga", 0.0, 0.0, 0.1038], ["Ga", 0.1667, 0.3333, 0.1038], ["Ga", 0.3333, 0.6667, 0.1038], ["Ga", 0.3333, 0.1667, 0.1038], ["Ga", 0.5, 0.5, 0.1038], ["Ga", 0.6667, 0.8333, 0.1038], ["Ga", 0.5, 0.0, 0.1038], ["Ga", 0.6667, 0.3333, 0.1038], ["Ga", 0.8333, 0.6667, 0.1038], ["Ga", 0.8333, 0.1667, 0.1038], ["N", 0.1667, 0.6667, 0.1166], ["N", 0.3333, 1.0, 0.1166], ["N", 0.1667, 0.1667, 0.1166], ["N", 0.3333, 0.5, 0.1166], ["N", 0.5, 0.8333, 0.1166], ["N", 0.5, 0.3333, 0.1166], ["N", 0.6667, 0.6667, 0.1166], ["N", 0.8333, 1.0, 0.1166], ["N", 0.6667, 0.1667, 0.1166], ["N", 0.8333, 0.5, 0.1166], ["N", 0.0, 0.8333, 0.1166], ["N", 1.0, 0.3333, 0.1166], ["Ga", 0.1667, 0.6667, 0.1558], ["Ga", 0.3333, 1.0, 0.1558], ["Ga", 0.1667, 0.1667, 0.1558], ["Ga", 0.3333, 0.5, 0.1558], ["Ga", 0.5, 0.8333, 0.1558], ["Ga", 0.5, 0.3333, 0.1558], ["Ga", 0.6667, 0.6667, 0.1558], ["Ga", 0.8333, 1.0, 0.1558], ["Ga", 0.6667, 0.1667, 0.1558], ["Ga", 0.8333, 0.5, 0.1558], ["Ga", 0.0, 0.8333, 0.1558], ["Ga", 1.0, 0.3333, 0.1558], ["N", 0.0, 0.5, 0.1685], ["N", 0.1667, 0.8333, 0.1685], ["N", 0.0, 0.0, 0.1685], ["N", 0.1667, 0.3333, 0.1685], ["N", 0.3333, 0.6667, 0.1685], ["N", 0.3333, 0.1667, 0.1685], ["N", 0.5, 0.5, 0.1685], ["N", 0.6667, 0.8333, 0.1685], ["N", 0.5, 0.0, 0.1685], ["N", 0.6667, 0.3333, 0.1685], ["N", 0.8333, 0.6667, 0.1685], ["N", 0.8333, 0.1667, 0.1685], ["Ga", 0.0, 0.5, 0.2077], ["Ga", 0.1667, 0.8333, 0.2077], ["Ga", 0.0, 0.0, 0.2077], ["Ga", 0.1667, 0.3333, 0.2077], ["Ga", 0.3333, 0.6667, 0.2077], ["Ga", 0.3333, 0.1667, 0.2077], ["Ga", 0.5, 0.5, 0.2077], ["Ga", 0.6667, 0.8333, 0.2077], ["Ga", 0.5, 0.0, 0.2077], ["Ga", 0.6667, 0.3333, 0.2077], ["Ga", 0.8333, 0.6667, 0.2077], ["Ga", 0.8333, 0.1667, 0.2077], ["N", 0.1667, 0.6667, 0.2205], ["N", 0.3333, 1.0, 0.2205], ["N", 0.1667, 0.1667, 0.2205], ["N", 0.3333, 0.5, 0.2205], ["N", 0.5, 0.8333, 0.2205], ["N", 0.5, 0.3333, 0.2205], ["N", 0.6667, 0.6667, 0.2205], ["N", 0.8333, 1.0, 0.2205], ["N", 0.6667, 0.1667, 0.2205], ["N", 0.8333, 0.5, 0.2205], ["N", 0.0, 0.8333, 0.2205], ["N", 1.0, 0.3333, 0.2205], ["H", 0.3333, 1.0, 0.2409], ["H", 0.1667, 0.1667, 0.2409], ["H", 0.3333, 0.5, 0.2409], ["H", 0.5, 0.8333, 0.2409], ["H", 0.6667, 0.6667, 0.2409], ["H", 0.6667, 0.1667, 0.2409], ["H", 0.8333, 0.5, 0.2409], ["H", 0.0, 0.8333, 0.2409], ["H", 1.0, 0.3333, 0.2409], ["P", 0.5607, 0.3593, 0.6135], ["O", 0.0289, 0.5401, 0.5976], ["O", 0.3308, 0.845, 0.9253], ["O", 0.7283, 0.9503, 0.7221], ["O", 0.7342, 0.693, 0.6415], ["N", 0.1564, 0.8633, 0.8923], ["O", 0.6776, 0.0856, 0.7761], ["O", 0.2017, 0.6609, 0.8892], ["O", 0.5481, 0.8537, 0.9439], ["O", 0.0952, 0.2363, 0.834], ["O", 0.1303, 0.4584, 0.9222], ["O", 0.6868, 0.463, 0.6317], ["Al", 0.2329, 0.0556, 0.8921], ["O", 0.2915, 0.6156, 0.9587], ["O", 0.6251, 0.1412, 0.8677], ["P", 0.1793, 0.0506, 0.9541], ["P", 0.295, 0.1338, 0.6268], ["Al", 0.1555, 0.4748, 0.8862], ["O", 0.4891, 0.7216, 0.7202], ["P", 0.7776, 0.7139, 0.9462], ["O", 0.9433, 0.9073, 0.6559], ["O", 0.6867, 0.8782, 0.8856], ["O", 0.5967, 0.5875, 0.8697], ["O", 0.3382, 0.6442, 0.8104], ["O", 0.1348, 0.3329, 0.6835], ["Al", 0.4858, 0.6703, 0.9396], ["O", 0.3713, 0.349, 0.6806], ["Al", 0.7079, 0.2659, 0.7718], ["O", 0.9129, 0.0805, 0.8676], ["O", 0.8887, 0.5932, 0.8831], ["O", 0.5032, 0.9409, 0.7377], ["N", 0.4465, 0.7616, 0.6473], ["P", 0.5256, 0.0187, 0.7658], ["Al", 0.1593, 0.4544, 0.7117], ["O", 0.4137, 0.1244, 0.8937], ["O", 0.3029, 0.6558, 0.7545], ["P", 0.0483, 0.6111, 0.6852], ["N", 0.9507, 0.6643, 0.6319], ["O", 0.2293, 0.5172, 0.8532], ["O", 0.4233, 0.631, 0.9074], ["P", 0.9041, 0.4604, 0.7289], ["O", 0.7615, 0.3536, 0.7399], ["O", 0.0219, 0.0801, 0.5977], ["O", 0.0171, 0.5039, 0.6615], ["P", 0.3605, 0.5991, 0.8371], ["O", 0.1529, 0.1048, 0.8692], ["O", 0.1568, 0.3558, 0.9647], ["P", 0.4052, 0.6079, 0.7438], ["O", 0.4244, 0.4997, 0.8314], ["O", 0.9694, 0.4188, 0.877], ["O", 0.5159, 0.641, 0.9743], ["P", 0.745, 0.4713, 0.8151], ["O", 0.1779, 0.0701, 0.9246], ["Al", 0.2962, 0.7218, 0.7851], ["O", 0.4996, 0.6013, 0.7633], ["O", 0.043, 0.0525, 0.9649], ["P", 0.5107, 0.0679, 0.8862], ["O", 0.2487, 0.5167, 0.6374], ["P", 0.2645, 0.8111, 0.8958], ["P", 0.224, 0.241, 0.681], ["Al", 0.0927, 0.4014, 0.6535], ["O", 0.1608, 0.9115, 0.9642], ["O", 0.0286, 0.494, 0.9639], ["O", 0.6462, 0.6613, 0.9298], ["O", 0.7764, 0.6431, 0.5952], ["P", 0.5381, 0.4801, 0.8471], ["O", 0.0104, 0.2484, 0.6337], ["O", 0.9677, 0.5844, 0.7523], ["P", 0.8911, 0.4829, 0.8659], ["O", 0.4126, 0.9043, 0.7837], ["O", 0.6652, 0.5455, 0.825], ["O", 0.6062, 0.9439, 0.5873], ["O", 0.3585, 0.676, 0.5982], ["P", 0.7971, 0.8575, 0.6465], ["O", 0.8961, 0.8536, 0.8798], ["P", 0.483, 0.9463, 0.9388], ["O", 0.9069, 0.7567, 0.9293], ["P", 0.5789, 0.8852, 0.7181], ["O", 0.2061, 0.7151, 0.6302], ["O", 0.6176, 0.2914, 0.5949], ["O", 0.6945, 0.8581, 0.6673], ["O", 0.1769, 0.6113, 0.6982], ["O", 0.4008, 0.9052, 0.8783], ["O", 0.2464, 0.0034, 0.6436], ["Al", 0.1073, 0.9332, 0.6698], ["O", 0.7948, 0.8461, 0.9628], ["Al", 0.7186, 0.047, 0.6146], ["O", 0.83, 0.1289, 0.9641], ["O", 0.126, 0.3, 0.8846], ["Al", 0.881, 0.0259, 0.9487], ["N", 0.211, 0.2104, 0.6343], ["O", 0.1749, 0.3392, 0.5949], ["O", 0.3076, 0.4764, 0.7274], ["P", 0.3256, 0.669, 0.6285], ["O", 0.771, 0.6096, 0.9672], ["N", 0.4743, 0.0271, 0.9628], ["P", 0.5689, 0.9021, 0.6595], ["O", 0.8671, 0.5896, 0.7977], ["O", 0.1187, 0.8024, 0.5948], ["Al", 0.5454, 0.7055, 0.8819], ["P", 0.7999, 0.6216, 0.6244], ["O", 0.459, 0.2457, 0.6336], ["O", 0.3008, 0.1084, 0.5968], ["P", 0.0993, 0.2159, 0.6145], ["P", 0.1483, 0.478, 0.9515], ["O", 0.898, 0.3875, 0.7849], ["O", 0.8288, 0.1952, 0.5964], ["N", 0.91, 0.5422, 0.7032], ["N", 0.8209, 0.44, 0.8392], ["O", 0.3068, 0.1772, 0.9662], ["P", 0.9686, 0.5452, 0.7821], ["O", 0.4953, 0.4343, 0.5992], ["O", 0.5151, 0.1487, 0.7618], ["O", 0.7836, 0.9212, 0.6207], ["O", 0.0017, 0.3972, 0.7293], ["O", 0.5679, 0.0453, 0.9145], ["P", 0.0847, 0.1933, 0.8617], ["P", 0.8448, 0.9549, 0.8868], ["O", 0.8917, 0.0119, 0.9152], ["O", 0.0903, 0.7644, 0.6783], ["O", 0.4964, 0.3359, 0.8532], ["O", 0.4695, 0.7247, 0.8527], ["N", 0.6326, 0.0416, 0.6449], ["P", 0.0718, 0.6761, 0.6132], ["Al", 0.9682, 0.7665, 0.896], ["O", 0.1123, 0.6429, 0.7928], ["O", 0.6551, 0.3454, 0.7984], ["O", 0.5274, 0.9106, 0.69], ["N", 0.1469, 0.0886, 0.689]]}, "definitions": "The barrier for holes is the channel's valence edge less the insulator's, and that for electrons is the insulator's conduction edge less the channel's. By our own rule, the glass's valence edge passes over one filled level for every 20 anions, which in oxides usually puts it 0.2 to 0.7 eV under the highest, and with nitrogen can put it further. Its conduction edge passes over up to as many empty levels that are spread over fewer than ten atoms.", "run_times": ["r²SCAN and HSE06 on the channel's crystal (4 atoms): 11 s on 16 vCPUs (Intel Xeon).", "melt, quench and vibrations of the glass with PET-MAD, 6 runs (115 atoms): 2,395 to 2,851 s each on 4 vCPUs (AMD EPYC).", "r²SCAN relaxation of the glass in the DFT code, 5 runs (115 atoms): 349 to 838 s each on 16 vCPUs (Intel Xeon).", "levels of the glass in the DFT code, once with HSE06 and twice with dielectric-dependent PBE0, 5 runs (115 atoms): 348 to 466 s each on 16 vCPUs (Intel Xeon).", "r²SCAN relaxation of the glass in the DFT code, with no result: 1,314 s on 16 vCPUs (Intel Xeon).", "melt and quench of the insulator on the channel with PET-MAD, 10 runs (297 atoms): 1,341 to 1,916 s each on 16 vCPUs (AMD EPYC).", "r²SCAN relaxation of the stack in the DFT code, 10 runs (387 atoms): 606 to 2,445 s each on 16 vCPUs (Intel Xeon)."]}